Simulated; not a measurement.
{"formula": "Pt2AgAu9", "space_group": "P4/mmm", "property": "electric field gradients and quadrupole couplings", "method": {"name": "r²SCAN", "program": "dft", "known_error": "These runs use's own PAW data, which differ from the ground state's."}, "notes": ["The gradients are for atoms at rest. Vzz is the tensor's principal value of largest size. A coupling is the size of eQVzz/h, for the isotope's tabulated quadrupole moment Q (Stone, IAEA, INDC(NDS)-0833, 2021). A site's number counts its element's sites in the structure's order.", "Spin–orbit coupling is left out, which can move the gradients at and beside Pt and Au. In our tests it moved some heavy elements' by next to nothing, and Bi's in Bi₂Se₃ by over half."], "caution": "Some of these results are doubtful; see the notes after them.", "structure": {"cell": {"a": 4.105, "c": 12.165}, "sites": [["Pt", "2g", 0, 0, 0.3354], ["Ag", "1a", 0, 0, 0], ["Au", "1c", 0.5, 0.5, 0], ["Au", "2e", 0, 0.5, 0.5], ["Au", "2h", 0.5, 0.5, 0.3342], ["Au", "4i", 0, 0.5, 0.1693]], "relaxed_in": "r²SCAN", "starting_structure": "a calculated one from the Alexandria database"}, "values": {"sites": {"Pt": {"Vzz_1e21_V_per_m2": null}, "Ag": {"Vzz_1e21_V_per_m2": -0.29, "asymmetry": 0.0}, "Au1": {"Vzz_1e21_V_per_m2": -2.67, "asymmetry": 0.0, "Vzz_axis": "along c", "isotope": "197Au", "quadrupole_coupling_size_MHz": 35.3, "highest_NQR_line_MHz": 17.7}, "Au2": {"Vzz_1e21_V_per_m2": 6.71, "asymmetry": 0.07, "Vzz_axis": "at right angles to c", "isotope": "197Au", "quadrupole_coupling_size_MHz": 88.7, "highest_NQR_line_MHz": 44.4}, "Au3": {"Vzz_1e21_V_per_m2": 6.24, "asymmetry": 0.0, "Vzz_axis": "along c", "isotope": "197Au", "quadrupole_coupling_size_MHz": 82.6, "highest_NQR_line_MHz": 41.3}, "Au4": {"Vzz_1e21_V_per_m2": 2.0, "asymmetry": 0.85, "Vzz_axis": "at right angles to c", "isotope": "197Au", "quadrupole_coupling_size_MHz": 26.5, "highest_NQR_line_MHz": 14.7}}}, "ground_state": {"method": "r²SCAN", "program": "dft", "energy_above_hull_meV_per_atom": 20, "magnetic_order": "none"}, "notes_on_the_results": {"notes": ["In 10²¹ V/m², Vzz comes out as −0.53 (asymmetry 0.00) at Pt. That isn't given as a value, since it changes much with the k-points.", "At Au1, a coarser mesh of k-points changes the gradient by 5%.", "At Au4, a coarser mesh of k-points changes the gradient by 7%.", "By Löwdin's projections in the DFT code, Au1's d orbitals hold 9.79 electrons, and dxy + dx²−y² − (dxz + dyz)/2 − dz² is +0.01, with z along the axis of Vzz; Au2's d orbitals hold 9.74 electrons, and dxy + dx²−y² − (dxz + dyz)/2 − dz² is −0.01, with z along the axis of Vzz; Au3's d orbitals hold 9.74 electrons, and dxy + dx²−y² − (dxz + dyz)/2 − dz² is −0.01, with z along the axis of Vzz. These counts move charge from anions to cations, so they compare only between sites with like neighbours, and to about 0.03 electron. A positive imbalance makes Vzz more positive, but uneven p orbitals, which aren't counted, often outweigh it.", "The gradient at Au1, Au2, Au3 and Au4 is less sure than the known error says. Those of linear gold(I) were 11 to 38% too small, and those of square-planar gold(III) up to 1.9 mm/s off, most of all where the measured one is near zero.", "At Ag, a coarser mesh of k-points may change the gradient by up to a quarter, or by 0.04 × 10²¹ V/m² where it is small.", "Where the asymmetry is near 1, Vzz's sign and axis say little."]}, "run_times": {"this_property": ["r²SCAN single point with electric field gradients (12 atoms, 968 k-points): 63 s on 4 vCPUs (Intel Xeon).", "r²SCAN single point with electric field gradients on a coarser k-mesh as a check (12 atoms, 432 k-points): 57 s on 4 vCPUs (Intel Xeon).", "r²SCAN single point (12 atoms, 432 k-points): 35 s on 4 vCPUs (AMD EPYC).", "Together these used 10 vCPU-minutes."]}}